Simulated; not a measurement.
{"formula": "CaNiGa3", "space_group": "Cmcm", "property": "optical response and colour of a metal", "method": {"name": "r²SCAN", "program": "dft", "known_error": "In our tests on 21 metals, its reflectance near 633 nm missed the measured one by 4 percentage points in the median, but by 19 to 28 in copper, TiN and AuAl₂, and in an earlier test by 38 in VN."}, "notes": ["The spectrum is that of independent particles, without local fields or spin–orbit coupling. The free electrons' damping isn't calculated, but taken as 0.1 eV. The transitions between bands are smeared by 0.1 eV, and their lifetimes, which would smooth peaks and dips, are left out.", "A reflectance is a flat surface's at normal incidence, and the colour is that of its mirror reflection in daylight. They and ε are means over polarisations. The film is free-standing and has that mean ε, and the sunlight is AM1.5G. The sphere is far smaller than the wavelength, and a value for a range is a mean over photon energy. The dip is the lowest clear local minimum from 390 to 750 nm, and its place is only rough.", "The lowest plasmon is taken as the first energy at which ε₁ rises through zero with an ε₂ under 2, or under 5 if that zero is sharp. The strongest peak of energy loss can lie far higher. Over 8 eV ε₁ often grazes zero, so the plasmon can be many eV wide, and another zero could have counted. Its energy hasn't been tested against measurement."], "values": {"unscreened_plasma_energy_of_free_electrons_eV": 4.21, "least_unscreened_plasma_energy_over_polarisations_eV": 4.03, "polarisation_of_plasmon_and_onset": "none, as they are those of the mean ε", "lowest_plasmon_eV": 13.79, "interband_onset_eV": null, "reflectance_percent": {"450 nm": 50, "550 nm": 55, "633 nm": 60, "650 nm": 60}, "permittivity_at_633_nm": {"ε1": -5.4, "ε2": 20}, "dip_in_reflectance": {"wavelength_nm": 410, "reflectance_percent": 49}, "interband_ε2": {"0.5 eV": 52, "0.75 eV": 54, "1 eV": 35, "1.25 eV": 32, "1.5 eV": 27, "2 eV": 19, "3 eV": 14, "5 eV": 7.7}, "plasmonic_quality_−ε1/ε2_at_633_nm": 0.27, "colour_CIELAB": {"L*": 79, "a*": 2, "b*": 5, "C*": 6}, "sunlight_absorbed_by_an_opaque_piece_percent": 39, "daylight_through_a_10_nm_film_percent": 26, "width_of_hyperbolic_range_eV": 0.0, "absorption_of_a_small_sphere_in_water_um2_per_um3": {"400 to 700 nm": 16, "700 to 1350 nm": 4.9}, "mean_interband_ε2_from_800_to_2500_nm": 40}, "structure": {"cell": {"a": 6.171, "b": 9.943, "c": 5.758}, "sites": [["Ca", "4c", 0, 0.2356, 0.25], ["Ni", "4c", 0, 0.9064, 0.25], ["Ga", "4c", 0, 0.6723, 0.25], ["Ga", "8e", 0.2725, 0, 0]], "relaxed_in": "r²SCAN", "starting_structure": "a guess, made by putting other elements into a known structure and scaling its cell"}, "ground_state": {"method": "r²SCAN", "program": "dft", "energy_above_hull_meV_per_atom": 33, "magnetic_order": "none"}, "notes_on_the_results": {"notes": ["The free electrons' plasma energy is 4.21 eV (4.2 along a, 4.0 along b and 4.4 along c). With the transitions between bands, the lowest plasmon lies at 13.79 eV, where the mean ε₁ rises through zero and ε₂, with the free electrons' part, is 0.40.", "The mean ε₂ of the transitions between bands is already over 1 at 0.3 eV, the lowest energy that is looked at, so no onset is given. A clear window, in which it stays under 1 just above the plasmon, is looked for only where the plasmon lies under 5 eV.", "At 633 nm, depending on the polarisation, it reflects 58% along a, 63% along b and 59% along c, a contrast of 5 points.", "The absorption of a small sphere of it in water has no strong, clear peak between 0.5 and 5 eV, but rises to 70 μm² per μm³ by 5 eV. The sphere's plasmon needs ε₁ near −3.5 and a small ε₂.", "From 3.09 eV to 3.47 eV, ε₁ is negative for one polarisation and positive for another, and that is the widest of several such stretches. But to count as hyperbolic it has to be larger in size than ε₂ in both, and no such range is 0.05 eV wide. Within that stretch it comes nearest at 3.20 eV, where ε is −1.1 + 15i along a, 0.81 + 12i along b and −2.9 + 17i along c."]}, "run_times": {"this_property": ["r²SCAN single point with independent-particle optics (10 atoms, 360 k-points, 180-point k-mesh for the optics, 142 bands, k·p interpolation between the k-points): 95 s on 4 vCPUs (AMD EPYC)."]}}